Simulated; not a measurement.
{"material": "amorphous Al₀.₆Hf₀.₄O₁.₄₆N₀.₁₆ on GaN", "family": "amorphous insulators on GaN and silicon carbide", "design": {"channel": "GaN", "host": "Al", "guest": "Hf", "share": 0.4, "nitrogen": 0.1}, "what": "one periodic stack of amorphous Al₀.₆Hf₀.₄O₁.₄₆N₀.₁₆ and GaN(0001), with two interfaces", "formula": "Al27Ga120Hf18H18N127O75", "method": "Quenched from the melt with the learned potential PET-MAD, and partly relaxed in r²SCAN with the channel's inner planes held. The barriers use this stack's line-up, HSE06 edges for the channel, and dielectric-dependent PBE0 edges for the vibrating glass. The channel is two mirrored halves, whose backs are capped with hydrogen and face each other across a gap.", "check_against_measurements": {"summary": "Barriers for holes were compared with 18 photoemission values from three groups, mostly of simple oxides on GaN. A change of insulator within one group's values was 0.63 eV off, against 1.03 eV for predicting no change, but among the metal oxides alone it was hardly better than predicting no change. Barriers for electrons failed the same check (1.6 eV off, no better than no change), and oxynitrides, the interface's own dipole and the other properties are unchecked.", "properties": {"barrier for holes": {"bar": "missed, with an error in a change of 0.63 eV, where 0.5 was allowed and predicting no change gives 1.03", "least_change_taken_as_resolved": "0.65 eV"}}, "failed": {"barrier for electrons": "an error in a change of 1.63 eV, against a bar of 0.50 and 1.60 for predicting no change"}}, "known_limit": "Against 12 measured cases on GaN and SiC, ten of this method's conduction edges were within about 0.8 eV, as often high as low. MgO's was about 3 eV too low, and that of an oxide of Al and Ti 1.5 eV too high. So a change in the barrier for electrons between insulators was no better than predicting none.", "caveats": ["By our own rule, a cell is partly crystallised if its cations' strongest Bragg peak is over half a perfect crystal's. Glassy ones have 0.15 to 0.4 of it, and some lie between.", "The hybrid's gaps of these glasses can miss those of real films by about 2 eV either way. Silica's is 9.9 eV against a measured 8.9 (Afanas'ev and Stesmans, 2000), and MgO's barriers on GaN are 2.3 eV for holes and 0.1 for electrons, against a measured 1.2 and 2.8 (Supardan and colleagues, 2019)."], "against_photoemission": "This very pair wasn't compared. In the check's Al₂O₃ on GaN, the insulator's conduction edge over the channel's valence edge is 0.13 eV above the median of 3 series of measurements (whose values span 0.8 eV), and the barrier for holes is within 0.1 eV of the median of 2 series of measurements (whose values span 0.8 eV). In the check's Al₀.₆₄Ti₀.₃₆O₁.₆₈ on GaN, the insulator's conduction edge over the channel's valence edge is 1.55 eV above one group's measured value, and the barrier for holes is 0.66 eV above one group's measured value. Nitrogen moves the valence edge, and this design may miss by another amount.", "quench_ps": 13.8, "partly_crystallised": false, "strongest_bragg_peak_of_the_cations": 0.316, "barriers_ev": {"electrons": 1.958, "holes": 1.002}, "r2scan_gap_at_one_k_point_ev": 2.179, "largest_force_left_ev_angstrom": 0.047, "structure_from_learned_potential": {"lattice_angstrom": [[9.567, 5.524, 0.0], [-9.567, 5.524, 0.0], [0.0, 0.0, 45.828]], "sites_fractional": [["Ga", 0.9983, 0.5013, 0.6132], ["Ga", 0.1669, 0.8383, 0.6128], ["Ga", 0.9989, 0.9999, 0.6135], ["Ga", 0.1673, 0.341, 0.614], ["Ga", 0.3297, 0.6708, 0.6121], ["Ga", 0.3379, 0.1715, 0.6101], ["Ga", 0.498, 0.502, 0.6126], ["Ga", 0.661, 0.8362, 0.6112], ["Ga", 0.5, 0.0089, 0.6114], ["Ga", 0.6692, 0.3348, 0.6132], ["Ga", 0.8301, 0.6665, 0.6086], ["Ga", 0.8335, 0.1689, 0.6112], ["N", 0.1623, 0.6694, 0.5988], ["N", 0.3311, 0.0011, 0.5973], ["N", 0.1661, 0.1708, 0.5999], ["N", 0.3346, 0.5056, 0.5985], ["N", 0.4964, 0.8381, 0.598], ["N", 0.5036, 0.3388, 0.5979], ["N", 0.6624, 0.6695, 0.5983], ["N", 0.8328, 0.9994, 0.5983], ["N", 0.6672, 0.17, 0.5974], ["N", 0.8333, 0.5002, 0.5977], ["N", 0.9989, 0.835, 0.5977], ["N", 0.0017, 0.3368, 0.5982], ["Ga", 0.1656, 0.6669, 0.556], ["Ga", 0.3328, 0.9994, 0.5551], ["Ga", 0.1661, 0.1675, 0.5563], ["Ga", 0.3335, 0.5005, 0.5559], ["Ga", 0.4992, 0.8339, 0.5555], ["Ga", 0.5013, 0.3345, 0.5555], ["Ga", 0.6653, 0.6668, 0.5553], ["Ga", 0.8337, 0.9999, 0.5557], ["Ga", 0.6667, 0.1673, 0.5553], ["Ga", 0.8335, 0.4989, 0.5554], ["Ga", 0.0007, 0.8343, 0.5554], ["Ga", 0.0008, 0.3342, 0.5558], ["N", 0.0, 0.5, 0.5416], ["N", 0.1667, 0.8333, 0.5416], ["N", 0.0, 0.0, 0.5416], ["N", 0.1667, 0.3333, 0.5416], ["N", 0.3333, 0.6667, 0.5416], ["N", 0.3333, 0.1667, 0.5416], ["N", 0.5, 0.5, 0.5416], ["N", 0.6667, 0.8333, 0.5416], ["N", 0.5, 0.0, 0.5416], ["N", 0.6667, 0.3333, 0.5416], ["N", 0.8333, 0.6667, 0.5416], ["N", 0.8333, 0.1667, 0.5416], ["Ga", 0.0, 0.5, 0.4989], ["Ga", 0.1667, 0.8333, 0.4989], ["Ga", 0.0, 0.0, 0.4989], ["Ga", 0.1667, 0.3333, 0.4989], ["Ga", 0.3333, 0.6667, 0.4989], ["Ga", 0.3333, 0.1667, 0.4989], ["Ga", 0.5, 0.5, 0.4989], ["Ga", 0.6667, 0.8333, 0.4989], ["Ga", 0.5, 0.0, 0.4989], ["Ga", 0.6667, 0.3333, 0.4989], ["Ga", 0.8333, 0.6667, 0.4989], ["Ga", 0.8333, 0.1667, 0.4989], ["N", 0.1667, 0.6667, 0.4849], ["N", 0.3333, 1.0, 0.4849], ["N", 0.1667, 0.1667, 0.4849], ["N", 0.3333, 0.5, 0.4849], ["N", 0.5, 0.8333, 0.4849], ["N", 0.5, 0.3333, 0.4849], ["N", 0.6667, 0.6667, 0.4849], ["N", 0.8333, 1.0, 0.4849], ["N", 0.6667, 0.1667, 0.4849], ["N", 0.8333, 0.5, 0.4849], ["N", 0.0, 0.8333, 0.4849], ["N", 1.0, 0.3333, 0.4849], ["Ga", 0.1667, 0.6667, 0.4422], ["Ga", 0.3333, 1.0, 0.4422], ["Ga", 0.1667, 0.1667, 0.4422], ["Ga", 0.3333, 0.5, 0.4422], ["Ga", 0.5, 0.8333, 0.4422], ["Ga", 0.5, 0.3333, 0.4422], ["Ga", 0.6667, 0.6667, 0.4422], ["Ga", 0.8333, 1.0, 0.4422], ["Ga", 0.6667, 0.1667, 0.4422], ["Ga", 0.8333, 0.5, 0.4422], ["Ga", 0.0, 0.8333, 0.4422], ["Ga", 1.0, 0.3333, 0.4422], ["N", 0.0, 0.5, 0.4283], ["N", 0.1667, 0.8333, 0.4283], ["N", 0.0, 0.0, 0.4283], ["N", 0.1667, 0.3333, 0.4283], ["N", 0.3333, 0.6667, 0.4283], ["N", 0.3333, 0.1667, 0.4283], ["N", 0.5, 0.5, 0.4283], ["N", 0.6667, 0.8333, 0.4283], ["N", 0.5, 0.0, 0.4283], ["N", 0.6667, 0.3333, 0.4283], ["N", 0.8333, 0.6667, 0.4283], ["N", 0.8333, 0.1667, 0.4283], ["Ga", 0.0, 0.5, 0.3855], ["Ga", 0.1667, 0.8333, 0.3855], ["Ga", 0.0, 0.0, 0.3855], ["Ga", 0.1667, 0.3333, 0.3855], ["Ga", 0.3333, 0.6667, 0.3855], ["Ga", 0.3333, 0.1667, 0.3855], ["Ga", 0.5, 0.5, 0.3855], ["Ga", 0.6667, 0.8333, 0.3855], ["Ga", 0.5, 0.0, 0.3855], ["Ga", 0.6667, 0.3333, 0.3855], ["Ga", 0.8333, 0.6667, 0.3855], ["Ga", 0.8333, 0.1667, 0.3855], ["N", 0.1667, 0.6667, 0.3716], ["N", 0.3333, 1.0, 0.3716], ["N", 0.1667, 0.1667, 0.3716], ["N", 0.3333, 0.5, 0.3716], ["N", 0.5, 0.8333, 0.3716], ["N", 0.5, 0.3333, 0.3716], ["N", 0.6667, 0.6667, 0.3716], ["N", 0.8333, 1.0, 0.3716], ["N", 0.6667, 0.1667, 0.3716], ["N", 0.8333, 0.5, 0.3716], ["N", 0.0, 0.8333, 0.3716], ["N", 1.0, 0.3333, 0.3716], ["H", 0.3333, 1.0, 0.3493], ["H", 0.1667, 0.1667, 0.3493], ["H", 0.3333, 0.5, 0.3493], ["H", 0.5, 0.8333, 0.3493], ["H", 0.6667, 0.6667, 0.3493], ["H", 0.6667, 0.1667, 0.3493], ["H", 0.8333, 0.5, 0.3493], ["H", 0.0, 0.8333, 0.3493], ["H", 1.0, 0.3333, 0.3493], ["Ga", 0.9981, 0.4986, 0.9999], ["Ga", 0.1673, 0.8344, 0.0], ["Ga", 0.0012, 0.9991, 0.9974], ["Ga", 0.1701, 0.3322, 0.0006], ["Ga", 0.3295, 0.6676, 0.0014], ["Ga", 0.3345, 0.158, 0.9962], ["Ga", 0.5009, 0.5019, 0.0071], ["Ga", 0.6633, 0.8423, 0.9962], ["Ga", 0.4986, 0.002, 0.0024], ["Ga", 0.6688, 0.3301, 0.0066], ["Ga", 0.8361, 0.6703, 0.999], ["Ga", 0.8351, 0.1661, 0.9993], ["N", 0.1604, 0.6653, 0.0145], ["N", 0.3288, 0.9988, 0.0158], ["N", 0.1695, 0.1647, 0.0127], ["N", 0.3339, 0.4995, 0.0153], ["N", 0.497, 0.8338, 0.0144], ["N", 0.4991, 0.3308, 0.0123], ["N", 0.6669, 0.6724, 0.012], ["N", 0.8354, 0.9994, 0.0127], ["N", 0.672, 0.167, 0.0158], ["N", 0.8308, 0.5019, 0.0145], ["N", 0.0001, 0.8354, 0.014], ["N", 0.0031, 0.3326, 0.0138], ["Ga", 0.1656, 0.6672, 0.0567], ["Ga", 0.3318, 0.9996, 0.0571], ["Ga", 0.1665, 0.1652, 0.0555], ["Ga", 0.3314, 0.4997, 0.0579], ["Ga", 0.5002, 0.8333, 0.0566], ["Ga", 0.4978, 0.3306, 0.0575], ["Ga", 0.6694, 0.6705, 0.0564], ["Ga", 0.8344, 0.9998, 0.0555], ["Ga", 0.6678, 0.1652, 0.058], ["Ga", 0.835, 0.5022, 0.0572], ["Ga", 0.0013, 0.835, 0.0562], ["Ga", 0.0001, 0.3329, 0.0563], ["N", 0.0, 0.5, 0.0706], ["N", 0.1667, 0.8333, 0.0706], ["N", 0.0, 0.0, 0.0706], ["N", 0.1667, 0.3333, 0.0706], ["N", 0.3333, 0.6667, 0.0706], ["N", 0.3333, 0.1667, 0.0706], ["N", 0.5, 0.5, 0.0706], ["N", 0.6667, 0.8333, 0.0706], ["N", 0.5, 0.0, 0.0706], ["N", 0.6667, 0.3333, 0.0706], ["N", 0.8333, 0.6667, 0.0706], ["N", 0.8333, 0.1667, 0.0706], ["Ga", 0.0, 0.5, 0.1133], ["Ga", 0.1667, 0.8333, 0.1133], ["Ga", 0.0, 0.0, 0.1133], ["Ga", 0.1667, 0.3333, 0.1133], ["Ga", 0.3333, 0.6667, 0.1133], ["Ga", 0.3333, 0.1667, 0.1133], ["Ga", 0.5, 0.5, 0.1133], ["Ga", 0.6667, 0.8333, 0.1133], ["Ga", 0.5, 0.0, 0.1133], ["Ga", 0.6667, 0.3333, 0.1133], ["Ga", 0.8333, 0.6667, 0.1133], ["Ga", 0.8333, 0.1667, 0.1133], ["N", 0.1667, 0.6667, 0.1273], ["N", 0.3333, 1.0, 0.1273], ["N", 0.1667, 0.1667, 0.1273], ["N", 0.3333, 0.5, 0.1273], ["N", 0.5, 0.8333, 0.1273], ["N", 0.5, 0.3333, 0.1273], ["N", 0.6667, 0.6667, 0.1273], ["N", 0.8333, 1.0, 0.1273], ["N", 0.6667, 0.1667, 0.1273], ["N", 0.8333, 0.5, 0.1273], ["N", 0.0, 0.8333, 0.1273], ["N", 1.0, 0.3333, 0.1273], ["Ga", 0.1667, 0.6667, 0.17], ["Ga", 0.3333, 1.0, 0.17], ["Ga", 0.1667, 0.1667, 0.17], ["Ga", 0.3333, 0.5, 0.17], ["Ga", 0.5, 0.8333, 0.17], ["Ga", 0.5, 0.3333, 0.17], ["Ga", 0.6667, 0.6667, 0.17], ["Ga", 0.8333, 1.0, 0.17], ["Ga", 0.6667, 0.1667, 0.17], ["Ga", 0.8333, 0.5, 0.17], ["Ga", 0.0, 0.8333, 0.17], ["Ga", 1.0, 0.3333, 0.17], ["N", 0.0, 0.5, 0.184], ["N", 0.1667, 0.8333, 0.184], ["N", 0.0, 0.0, 0.184], ["N", 0.1667, 0.3333, 0.184], ["N", 0.3333, 0.6667, 0.184], ["N", 0.3333, 0.1667, 0.184], ["N", 0.5, 0.5, 0.184], ["N", 0.6667, 0.8333, 0.184], ["N", 0.5, 0.0, 0.184], ["N", 0.6667, 0.3333, 0.184], ["N", 0.8333, 0.6667, 0.184], ["N", 0.8333, 0.1667, 0.184], ["Ga", 0.0, 0.5, 0.2267], ["Ga", 0.1667, 0.8333, 0.2267], ["Ga", 0.0, 0.0, 0.2267], ["Ga", 0.1667, 0.3333, 0.2267], ["Ga", 0.3333, 0.6667, 0.2267], ["Ga", 0.3333, 0.1667, 0.2267], ["Ga", 0.5, 0.5, 0.2267], ["Ga", 0.6667, 0.8333, 0.2267], ["Ga", 0.5, 0.0, 0.2267], ["Ga", 0.6667, 0.3333, 0.2267], ["Ga", 0.8333, 0.6667, 0.2267], ["Ga", 0.8333, 0.1667, 0.2267], ["N", 0.1667, 0.6667, 0.2407], ["N", 0.3333, 1.0, 0.2407], ["N", 0.1667, 0.1667, 0.2407], ["N", 0.3333, 0.5, 0.2407], ["N", 0.5, 0.8333, 0.2407], ["N", 0.5, 0.3333, 0.2407], ["N", 0.6667, 0.6667, 0.2407], ["N", 0.8333, 1.0, 0.2407], ["N", 0.6667, 0.1667, 0.2407], ["N", 0.8333, 0.5, 0.2407], ["N", 0.0, 0.8333, 0.2407], ["N", 1.0, 0.3333, 0.2407], ["H", 0.3333, 1.0, 0.2629], ["H", 0.1667, 0.1667, 0.2629], ["H", 0.3333, 0.5, 0.2629], ["H", 0.5, 0.8333, 0.2629], ["H", 0.6667, 0.6667, 0.2629], ["H", 0.6667, 0.1667, 0.2629], ["H", 0.8333, 0.5, 0.2629], ["H", 0.0, 0.8333, 0.2629], ["H", 1.0, 0.3333, 0.2629], ["Hf", 0.1657, 0.841, 0.7254], ["O", 0.9502, 0.3466, 0.7563], ["Hf", 0.0162, 0.8207, 0.9342], ["N", 0.369, 0.4515, 0.8491], ["O", 0.6262, 0.1742, 0.7024], ["O", 0.2801, 0.6739, 0.8074], ["Hf", 0.8269, 0.9934, 0.6719], ["Hf", 0.9368, 0.2178, 0.7916], ["O", 0.5887, 0.5519, 0.745], ["O", 0.4895, 0.0782, 0.9686], ["O", 0.0969, 0.4288, 0.9163], ["O", 0.3134, 0.025, 0.7006], ["O", 0.6654, 0.989, 0.7519], ["O", 0.0254, 0.0105, 0.9559], ["O", 0.5007, 0.0733, 0.783], ["Al", 0.1192, 0.5394, 0.819], ["O", 0.6274, 0.7015, 0.8488], ["O", 0.7611, 0.5972, 0.8082], ["Hf", 0.8341, 0.3035, 0.6766], ["O", 0.0206, 0.1013, 0.8099], ["O", 0.2005, 0.1189, 0.8513], ["Al", 0.4267, 0.1884, 0.7841], ["O", 0.7216, 0.5453, 0.7022], ["O", 0.8602, 0.1241, 0.7084], ["O", 0.8274, 0.7291, 0.8984], ["O", 0.9713, 0.6437, 0.8524], ["O", 0.2013, 0.1826, 0.6916], ["Al", 0.5091, 0.181, 0.6728], ["Hf", 0.4226, 0.6631, 0.8371], ["Hf", 0.9, 0.3237, 0.9309], ["O", 0.0158, 0.8644, 0.8146], ["Al", 0.3419, 0.703, 0.7192], ["O", 0.4057, 0.442, 0.7941], ["N", 0.6751, 0.338, 0.6549], ["Hf", 0.5861, 0.4927, 0.8293], ["Al", 0.3762, 0.7518, 0.7766], ["O", 0.9465, 0.4545, 0.9624], ["O", 0.0302, 0.3899, 0.6992], ["Al", 0.9684, 0.7969, 0.6653], ["O", 0.5398, 0.2907, 0.8132], ["O", 0.3182, 0.1641, 0.9558], ["O", 0.3549, 0.1624, 0.6502], ["Al", 0.4641, 0.7627, 0.906], ["Hf", 0.6392, 0.1674, 0.8168], ["O", 0.1512, 0.2143, 0.9061], ["N", 0.8378, 0.1644, 0.6517], ["O", 0.1769, 0.0308, 0.7421], ["O", 0.8638, 0.133, 0.9084], ["O", 0.7889, 0.8599, 0.7087], ["O", 0.479, 0.3136, 0.6974], ["O", 0.0014, 0.7797, 0.757], ["O", 0.6391, 0.8571, 0.6524], ["O", 0.6637, 0.4627, 0.8644], ["Al", 0.2758, 0.0551, 0.8768], ["O", 0.6506, 0.8539, 0.9036], ["O", 0.7504, 0.0584, 0.807], ["O", 0.0357, 0.6749, 0.9087], ["O", 0.0648, 0.2595, 0.8574], ["Hf", 0.338, 0.3943, 0.683], ["O", 0.1817, 0.6824, 0.7035], ["O", 0.4716, 0.2334, 0.747], ["Al", 0.1726, 0.1722, 0.9421], ["O", 0.0008, 0.4909, 0.6539], ["Hf", 0.2351, 0.2895, 0.8205], ["Hf", 0.2162, 0.4227, 0.8799], ["Hf", 0.2039, 0.7383, 0.8797], ["O", 0.1161, 0.3814, 0.8056], ["O", 0.2975, 0.6344, 0.9637], ["Al", 0.6078, 0.4091, 0.729], ["O", 0.1835, 0.8615, 0.9598], ["Hf", 0.8095, 0.7053, 0.7344], ["N", 0.1808, 0.5615, 0.8571], ["O", 0.4368, 0.1495, 0.8962], ["O", 0.6406, 0.1549, 0.8577], ["N", 0.3337, 0.8446, 0.7488], ["O", 0.146, 0.8643, 0.6531], ["O", 0.8171, 0.1614, 0.9595], ["O", 0.3721, 0.6268, 0.7518], ["O", 0.005, 0.5784, 0.7973], ["O", 0.5138, 0.4952, 0.6539], ["O", 0.197, 0.3354, 0.9599], ["Al", 0.691, 0.9053, 0.7852], ["O", 0.2573, 0.1504, 0.7929], ["Al", 0.0307, 0.9952, 0.8388], ["Hf", 0.5171, 0.0267, 0.7352], ["O", 0.4272, 0.7794, 0.8686], ["Al", 0.1991, 0.0456, 0.6694], ["Al", 0.8154, 0.9871, 0.7358], ["O", 0.5279, 0.7889, 0.7985], ["Al", 0.6733, 0.5005, 0.6662], ["N", 0.9904, 0.9748, 0.6559], ["Al", 0.4153, 0.4921, 0.7565], ["Al", 0.4791, 0.8555, 0.665], ["Al", 0.615, 0.1914, 0.8927], ["Al", 0.7129, 0.0087, 0.9316], ["O", 0.3208, 0.5578, 0.6965], ["O", 0.7713, 0.3587, 0.9046], ["O", 0.3251, 0.7027, 0.6518], ["O", 0.6439, 0.8788, 0.9591], ["Al", 0.9382, 0.678, 0.8163], ["O", 0.3655, 0.5726, 0.9111], ["O", 0.343, 0.823, 0.9154], ["Hf", 0.0405, 0.9751, 0.775], ["O", 0.7722, 0.4712, 0.7499], ["O", 0.5946, 0.0671, 0.9191], ["O", 0.9095, 0.9643, 0.8672], ["Hf", 0.8428, 0.5644, 0.8859], ["Al", 0.1634, 0.542, 0.676], ["Al", 0.9905, 0.134, 0.8858], ["O", 0.2034, 0.3945, 0.653], ["O", 0.9887, 0.1412, 0.754], ["Al", 0.0003, 0.2733, 0.7272], ["O", 0.8207, 0.3184, 0.8023], ["N", 0.8195, 0.8723, 0.7662], ["Al", 0.7422, 0.8055, 0.8786], ["O", 0.8672, 0.6954, 0.9604], ["O", 0.9788, 0.7785, 0.7028], ["O", 0.4947, 0.0158, 0.6524], ["O", 0.4857, 0.8635, 0.7035], ["O", 0.2549, 0.9063, 0.8585], ["Al", 0.2427, 0.4984, 0.9409], ["Hf", 0.3747, 0.0109, 0.9339], ["Al", 0.3118, 0.1857, 0.7226], ["O", 0.3101, 0.3518, 0.7322], ["O", 0.8199, 0.6555, 0.6496], ["O", 0.1815, 0.9769, 0.9096], ["Al", 0.88, 0.4463, 0.7729]]}, "structure_after_r2scan": {"lattice_angstrom": [[9.567, 5.524, 0.0], [-9.567, 5.524, 0.0], [0.0, 0.0, 45.828]], "sites_fractional": [["Ga", 1.0, 0.4995, 0.6135], ["Ga", 0.1685, 0.8368, 0.6126], ["Ga", 0.0003, 0.998, 0.6136], ["Ga", 0.169, 0.339, 0.6141], ["Ga", 0.3312, 0.6689, 0.612], ["Ga", 0.3396, 0.17, 0.6102], ["Ga", 0.5, 0.5002, 0.6129], ["Ga", 0.6626, 0.8348, 0.6111], ["Ga", 0.5011, 0.0065, 0.6115], ["Ga", 0.6707, 0.3323, 0.6132], ["Ga", 0.8318, 0.6646, 0.6086], ["Ga", 0.8351, 0.1673, 0.6115], ["N", 0.1639, 0.6679, 0.5988], ["N", 0.3328, 0.9998, 0.5973], ["N", 0.1679, 0.1692, 0.5999], ["N", 0.3366, 0.5041, 0.5986], ["N", 0.4979, 0.8365, 0.5979], ["N", 0.5051, 0.3374, 0.5979], ["N", 0.6642, 0.6681, 0.5983], ["N", 0.8342, 0.998, 0.5982], ["N", 0.6684, 0.1677, 0.5974], ["N", 0.8351, 0.4985, 0.5977], ["N", 0.0004, 0.8332, 0.5976], ["N", 0.0034, 0.3355, 0.5983], ["Ga", 0.1656, 0.6666, 0.5561], ["Ga", 0.3331, 0.9994, 0.5552], ["Ga", 0.1663, 0.1674, 0.5564], ["Ga", 0.3338, 0.5004, 0.556], ["Ga", 0.4994, 0.8339, 0.5555], ["Ga", 0.5015, 0.3344, 0.5556], ["Ga", 0.6655, 0.6666, 0.5554], ["Ga", 0.8339, 0.9999, 0.5557], ["Ga", 0.6669, 0.1671, 0.5554], ["Ga", 0.8338, 0.4987, 0.5555], ["Ga", 0.0007, 0.8341, 0.5554], ["Ga", 0.001, 0.334, 0.556], ["N", 0.0, 0.5, 0.5416], ["N", 0.1667, 0.8333, 0.5416], ["N", 0.0, 0.0, 0.5416], ["N", 0.1667, 0.3333, 0.5416], ["N", 0.3333, 0.6667, 0.5416], ["N", 0.3333, 0.1667, 0.5416], ["N", 0.5, 0.5, 0.5416], ["N", 0.6667, 0.8333, 0.5416], ["N", 0.5, 0.0, 0.5416], ["N", 0.6667, 0.3333, 0.5416], ["N", 0.8333, 0.6667, 0.5416], ["N", 0.8333, 0.1667, 0.5416], ["Ga", 0.0, 0.5, 0.4989], ["Ga", 0.1667, 0.8333, 0.4989], ["Ga", 0.0, 0.0, 0.4989], ["Ga", 0.1667, 0.3333, 0.4989], ["Ga", 0.3333, 0.6667, 0.4989], ["Ga", 0.3333, 0.1667, 0.4989], ["Ga", 0.5, 0.5, 0.4989], ["Ga", 0.6667, 0.8333, 0.4989], ["Ga", 0.5, 0.0, 0.4989], ["Ga", 0.6667, 0.3333, 0.4989], ["Ga", 0.8333, 0.6667, 0.4989], ["Ga", 0.8333, 0.1667, 0.4989], ["N", 0.1667, 0.6667, 0.4849], ["N", 0.3333, 1.0, 0.4849], ["N", 0.1667, 0.1667, 0.4849], ["N", 0.3333, 0.5, 0.4849], ["N", 0.5, 0.8333, 0.4849], ["N", 0.5, 0.3333, 0.4849], ["N", 0.6667, 0.6667, 0.4849], ["N", 0.8333, 1.0, 0.4849], ["N", 0.6667, 0.1667, 0.4849], ["N", 0.8333, 0.5, 0.4849], ["N", 0.0, 0.8333, 0.4849], ["N", 1.0, 0.3333, 0.4849], ["Ga", 0.1667, 0.6667, 0.4422], ["Ga", 0.3333, 1.0, 0.4422], ["Ga", 0.1667, 0.1667, 0.4422], ["Ga", 0.3333, 0.5, 0.4422], ["Ga", 0.5, 0.8333, 0.4422], ["Ga", 0.5, 0.3333, 0.4422], ["Ga", 0.6667, 0.6667, 0.4422], ["Ga", 0.8333, 1.0, 0.4422], ["Ga", 0.6667, 0.1667, 0.4422], ["Ga", 0.8333, 0.5, 0.4422], ["Ga", 0.0, 0.8333, 0.4422], ["Ga", 1.0, 0.3333, 0.4422], ["N", 0.0, 0.5, 0.4283], ["N", 0.1667, 0.8333, 0.4283], ["N", 0.0, 0.0, 0.4283], ["N", 0.1667, 0.3333, 0.4283], ["N", 0.3333, 0.6667, 0.4283], ["N", 0.3333, 0.1667, 0.4283], ["N", 0.5, 0.5, 0.4283], ["N", 0.6667, 0.8333, 0.4283], ["N", 0.5, 0.0, 0.4283], ["N", 0.6667, 0.3333, 0.4283], ["N", 0.8333, 0.6667, 0.4283], ["N", 0.8333, 0.1667, 0.4283], ["Ga", 0.0, 0.5, 0.3855], ["Ga", 0.1667, 0.8333, 0.3855], ["Ga", 0.0, 0.0, 0.3855], ["Ga", 0.1667, 0.3333, 0.3855], ["Ga", 0.3333, 0.6667, 0.3855], ["Ga", 0.3333, 0.1667, 0.3855], ["Ga", 0.5, 0.5, 0.3855], ["Ga", 0.6667, 0.8333, 0.3855], ["Ga", 0.5, 0.0, 0.3855], ["Ga", 0.6667, 0.3333, 0.3855], ["Ga", 0.8333, 0.6667, 0.3855], ["Ga", 0.8333, 0.1667, 0.3855], ["N", 0.1667, 0.6667, 0.3716], ["N", 0.3333, 1.0, 0.3716], ["N", 0.1667, 0.1667, 0.3716], ["N", 0.3333, 0.5, 0.3716], ["N", 0.5, 0.8333, 0.3716], ["N", 0.5, 0.3333, 0.3716], ["N", 0.6667, 0.6667, 0.3716], ["N", 0.8333, 1.0, 0.3716], ["N", 0.6667, 0.1667, 0.3716], ["N", 0.8333, 0.5, 0.3716], ["N", 0.0, 0.8333, 0.3716], ["N", 1.0, 0.3333, 0.3716], ["H", 0.3333, 1.0, 0.3493], ["H", 0.1667, 0.1667, 0.3493], ["H", 0.3333, 0.5, 0.3493], ["H", 0.5, 0.8333, 0.3493], ["H", 0.6667, 0.6667, 0.3493], ["H", 0.6667, 0.1667, 0.3493], ["H", 0.8333, 0.5, 0.3493], ["H", 0.0, 0.8333, 0.3493], ["H", 1.0, 0.3333, 0.3493], ["Ga", 0.9973, 0.4965, 0.9993], ["Ga", 0.1672, 0.8332, 0.0], ["Ga", 0.0006, 0.9976, 0.9974], ["Ga", 0.1702, 0.3311, 0.0003], ["Ga", 0.3288, 0.6656, 0.0009], ["Ga", 0.3328, 0.1572, 0.9964], ["Ga", 0.5009, 0.5012, 0.0067], ["Ga", 0.6634, 0.8407, 0.9963], ["Ga", 0.4983, 0.0012, 0.0024], ["Ga", 0.6697, 0.3297, 0.0057], ["Ga", 0.836, 0.6691, 0.9992], ["Ga", 0.8346, 0.1644, 0.9991], ["N", 0.16, 0.6638, 0.0143], ["N", 0.3288, 0.9984, 0.0157], ["N", 0.169, 0.1638, 0.0129], ["N", 0.3338, 0.4981, 0.0152], ["N", 0.4963, 0.8323, 0.0142], ["N", 0.4994, 0.33, 0.0122], ["N", 0.6671, 0.6714, 0.0123], ["N", 0.8352, 0.9982, 0.0129], ["N", 0.6718, 0.1664, 0.0157], ["N", 0.8312, 0.5009, 0.0146], ["N", 0.0006, 0.8347, 0.014], ["N", 0.003, 0.3311, 0.0136], ["Ga", 0.1653, 0.6669, 0.0564], ["Ga", 0.3317, 0.9995, 0.057], ["Ga", 0.1663, 0.1651, 0.0555], ["Ga", 0.3313, 0.4996, 0.0576], ["Ga", 0.4999, 0.8331, 0.0564], ["Ga", 0.498, 0.3305, 0.0572], ["Ga", 0.6693, 0.6704, 0.0563], ["Ga", 0.8344, 0.9997, 0.0555], ["Ga", 0.6679, 0.1653, 0.0578], ["Ga", 0.8349, 0.5019, 0.0571], ["Ga", 0.0013, 0.835, 0.0561], ["Ga", 0.0002, 0.3327, 0.0561], ["N", 0.0, 0.5, 0.0706], ["N", 0.1667, 0.8333, 0.0706], ["N", 0.0, 0.0, 0.0706], ["N", 0.1667, 0.3333, 0.0706], ["N", 0.3333, 0.6667, 0.0706], ["N", 0.3333, 0.1667, 0.0706], ["N", 0.5, 0.5, 0.0706], ["N", 0.6667, 0.8333, 0.0706], ["N", 0.5, 0.0, 0.0706], ["N", 0.6667, 0.3333, 0.0706], ["N", 0.8333, 0.6667, 0.0706], ["N", 0.8333, 0.1667, 0.0706], ["Ga", 0.0, 0.5, 0.1133], ["Ga", 0.1667, 0.8333, 0.1133], ["Ga", 0.0, 0.0, 0.1133], ["Ga", 0.1667, 0.3333, 0.1133], ["Ga", 0.3333, 0.6667, 0.1133], ["Ga", 0.3333, 0.1667, 0.1133], ["Ga", 0.5, 0.5, 0.1133], ["Ga", 0.6667, 0.8333, 0.1133], ["Ga", 0.5, 0.0, 0.1133], ["Ga", 0.6667, 0.3333, 0.1133], ["Ga", 0.8333, 0.6667, 0.1133], ["Ga", 0.8333, 0.1667, 0.1133], ["N", 0.1667, 0.6667, 0.1273], ["N", 0.3333, 1.0, 0.1273], ["N", 0.1667, 0.1667, 0.1273], ["N", 0.3333, 0.5, 0.1273], ["N", 0.5, 0.8333, 0.1273], ["N", 0.5, 0.3333, 0.1273], ["N", 0.6667, 0.6667, 0.1273], ["N", 0.8333, 1.0, 0.1273], ["N", 0.6667, 0.1667, 0.1273], ["N", 0.8333, 0.5, 0.1273], ["N", 0.0, 0.8333, 0.1273], ["N", 1.0, 0.3333, 0.1273], ["Ga", 0.1667, 0.6667, 0.17], ["Ga", 0.3333, 1.0, 0.17], ["Ga", 0.1667, 0.1667, 0.17], ["Ga", 0.3333, 0.5, 0.17], ["Ga", 0.5, 0.8333, 0.17], ["Ga", 0.5, 0.3333, 0.17], ["Ga", 0.6667, 0.6667, 0.17], ["Ga", 0.8333, 1.0, 0.17], ["Ga", 0.6667, 0.1667, 0.17], ["Ga", 0.8333, 0.5, 0.17], ["Ga", 0.0, 0.8333, 0.17], ["Ga", 1.0, 0.3333, 0.17], ["N", 0.0, 0.5, 0.184], ["N", 0.1667, 0.8333, 0.184], ["N", 0.0, 0.0, 0.184], ["N", 0.1667, 0.3333, 0.184], ["N", 0.3333, 0.6667, 0.184], ["N", 0.3333, 0.1667, 0.184], ["N", 0.5, 0.5, 0.184], ["N", 0.6667, 0.8333, 0.184], ["N", 0.5, 0.0, 0.184], ["N", 0.6667, 0.3333, 0.184], ["N", 0.8333, 0.6667, 0.184], ["N", 0.8333, 0.1667, 0.184], ["Ga", 0.0, 0.5, 0.2267], ["Ga", 0.1667, 0.8333, 0.2267], ["Ga", 0.0, 0.0, 0.2267], ["Ga", 0.1667, 0.3333, 0.2267], ["Ga", 0.3333, 0.6667, 0.2267], ["Ga", 0.3333, 0.1667, 0.2267], ["Ga", 0.5, 0.5, 0.2267], ["Ga", 0.6667, 0.8333, 0.2267], ["Ga", 0.5, 0.0, 0.2267], ["Ga", 0.6667, 0.3333, 0.2267], ["Ga", 0.8333, 0.6667, 0.2267], ["Ga", 0.8333, 0.1667, 0.2267], ["N", 0.1667, 0.6667, 0.2407], ["N", 0.3333, 1.0, 0.2407], ["N", 0.1667, 0.1667, 0.2407], ["N", 0.3333, 0.5, 0.2407], ["N", 0.5, 0.8333, 0.2407], ["N", 0.5, 0.3333, 0.2407], ["N", 0.6667, 0.6667, 0.2407], ["N", 0.8333, 1.0, 0.2407], ["N", 0.6667, 0.1667, 0.2407], ["N", 0.8333, 0.5, 0.2407], ["N", 0.0, 0.8333, 0.2407], ["N", 1.0, 0.3333, 0.2407], ["H", 0.3333, 1.0, 0.2629], ["H", 0.1667, 0.1667, 0.2629], ["H", 0.3333, 0.5, 0.2629], ["H", 0.5, 0.8333, 0.2629], ["H", 0.6667, 0.6667, 0.2629], ["H", 0.6667, 0.1667, 0.2629], ["H", 0.8333, 0.5, 0.2629], ["H", 0.0, 0.8333, 0.2629], ["H", 1.0, 0.3333, 0.2629], ["Hf", 0.171, 0.8347, 0.7253], ["O", 0.9523, 0.3377, 0.7564], ["Hf", 0.0141, 0.8124, 0.9342], ["N", 0.3681, 0.4434, 0.8485], ["O", 0.6308, 0.1692, 0.7026], ["O", 0.2823, 0.6618, 0.8068], ["Hf", 0.8284, 0.9879, 0.6723], ["Hf", 0.9401, 0.2083, 0.7916], ["O", 0.5948, 0.5464, 0.7446], ["O", 0.4909, 0.07, 0.9678], ["O", 0.0935, 0.4211, 0.9162], ["O", 0.3211, 0.0212, 0.7002], ["O", 0.67, 0.9796, 0.7517], ["O", 0.0246, 0.0056, 0.9563], ["O", 0.5081, 0.0687, 0.7822], ["Al", 0.1213, 0.5289, 0.8187], ["O", 0.6278, 0.6939, 0.849], ["O", 0.7642, 0.5896, 0.8085], ["Hf", 0.8378, 0.2995, 0.6771], ["O", 0.0242, 0.0925, 0.8097], ["O", 0.2006, 0.1119, 0.8514], ["Al", 0.4335, 0.1832, 0.784], ["O", 0.729, 0.5376, 0.7022], ["O", 0.8637, 0.1175, 0.7085], ["O", 0.824, 0.7204, 0.8987], ["O", 0.9691, 0.6341, 0.8532], ["O", 0.2055, 0.1755, 0.6917], ["Al", 0.5123, 0.1751, 0.6732], ["Hf", 0.425, 0.656, 0.837], ["Hf", 0.8969, 0.3144, 0.9307], ["O", 0.0184, 0.8554, 0.8148], ["Al", 0.3468, 0.6969, 0.7192], ["O", 0.412, 0.4306, 0.7935], ["N", 0.6789, 0.3327, 0.6547], ["Hf", 0.5879, 0.4838, 0.829], ["Al", 0.3807, 0.7432, 0.7765], ["O", 0.9378, 0.444, 0.9624], ["O", 0.0348, 0.3827, 0.6993], ["Al", 0.9705, 0.7939, 0.6654], ["O", 0.5458, 0.2832, 0.8133], ["O", 0.3164, 0.1576, 0.956], ["O", 0.3592, 0.1592, 0.6501], ["Al", 0.4608, 0.7556, 0.9053], ["Hf", 0.6439, 0.1583, 0.8167], ["O", 0.1476, 0.2054, 0.9061], ["N", 0.8402, 0.1605, 0.652], ["O", 0.1837, 0.0243, 0.7419], ["O", 0.8618, 0.124, 0.9084], ["O", 0.7945, 0.8535, 0.7084], ["O", 0.4838, 0.3087, 0.6973], ["O", 0.0081, 0.7722, 0.7569], ["O", 0.6416, 0.8538, 0.6521], ["O", 0.6613, 0.4538, 0.8647], ["Al", 0.2726, 0.0459, 0.8769], ["O", 0.6473, 0.8457, 0.9031], ["O", 0.7534, 0.0488, 0.8069], ["O", 0.0323, 0.6661, 0.9093], ["O", 0.0605, 0.2502, 0.8573], ["Hf", 0.342, 0.3881, 0.6833], ["O", 0.1862, 0.6756, 0.7034], ["O", 0.4766, 0.2302, 0.747], ["Al", 0.1709, 0.1653, 0.942], ["O", 0.0049, 0.4859, 0.654], ["Hf", 0.2391, 0.281, 0.8198], ["Hf", 0.2132, 0.4134, 0.8791], ["Hf", 0.1983, 0.7269, 0.8796], ["O", 0.1197, 0.3722, 0.8053], ["O", 0.2923, 0.6253, 0.9636], ["Al", 0.6141, 0.4024, 0.729], ["O", 0.1819, 0.8548, 0.9599], ["Hf", 0.8157, 0.699, 0.7344], ["N", 0.1771, 0.5518, 0.8569], ["O", 0.4342, 0.1403, 0.8961], ["O", 0.6402, 0.1463, 0.8576], ["N", 0.339, 0.837, 0.7486], ["O", 0.1482, 0.8621, 0.6528], ["O", 0.8151, 0.1534, 0.9595], ["O", 0.3783, 0.6199, 0.7516], ["O", 0.0068, 0.5695, 0.7978], ["O", 0.5179, 0.4899, 0.6539], ["O", 0.1967, 0.3298, 0.9596], ["Al", 0.6955, 0.8959, 0.785], ["O", 0.2629, 0.1404, 0.7929], ["Al", 0.0318, 0.9864, 0.8387], ["Hf", 0.5232, 0.0193, 0.7354], ["O", 0.4227, 0.7713, 0.8681], ["Al", 0.2051, 0.0406, 0.6696], ["Al", 0.8215, 0.9797, 0.7358], ["O", 0.5319, 0.78, 0.7983], ["Al", 0.6775, 0.495, 0.6664], ["N", 0.9908, 0.9704, 0.6556], ["Al", 0.4219, 0.4858, 0.7563], ["Al", 0.4814, 0.8503, 0.665], ["Al", 0.6127, 0.1826, 0.8925], ["Al", 0.7109, 0.0, 0.9313], ["O", 0.3262, 0.5528, 0.6963], ["O", 0.7677, 0.3488, 0.9047], ["O", 0.328, 0.6981, 0.6517], ["O", 0.646, 0.8703, 0.9587], ["Al", 0.9405, 0.6693, 0.8168], ["O", 0.3632, 0.5659, 0.9107], ["O", 0.339, 0.8141, 0.9154], ["Hf", 0.0477, 0.9675, 0.775], ["O", 0.7751, 0.4604, 0.7502], ["O", 0.5924, 0.0577, 0.9187], ["O", 0.9093, 0.9557, 0.8671], ["Hf", 0.8388, 0.5553, 0.8862], ["Al", 0.1675, 0.5354, 0.6763], ["Al", 0.988, 0.1253, 0.8856], ["O", 0.2068, 0.3876, 0.6531], ["O", 0.9938, 0.134, 0.7538], ["Al", 0.0028, 0.2657, 0.7275], ["O", 0.8257, 0.3096, 0.8027], ["N", 0.8261, 0.865, 0.766], ["Al", 0.7411, 0.798, 0.8786], ["O", 0.8654, 0.6895, 0.9607], ["O", 0.9849, 0.7739, 0.7025], ["O", 0.4971, 0.0108, 0.6524], ["O", 0.4903, 0.8574, 0.7033], ["O", 0.2473, 0.8952, 0.8588], ["Al", 0.2403, 0.4917, 0.9402], ["Hf", 0.3728, 0.0023, 0.9336], ["Al", 0.3174, 0.1806, 0.7228], ["O", 0.3153, 0.3467, 0.7319], ["O", 0.8231, 0.6512, 0.6495], ["O", 0.1784, 0.9705, 0.9099], ["Al", 0.8829, 0.437, 0.7734]]}, "definitions": "The barrier for holes is the channel's valence edge less the insulator's, and that for electrons is the insulator's conduction edge less the channel's. By our own rule, the glass's valence edge passes over one filled level for every 20 anions, which in oxides usually puts it 0.2 to 0.7 eV under the highest, and with nitrogen can put it further. Its conduction edge passes over up to as many empty levels that are spread over fewer than ten atoms.", "run_times": ["r²SCAN and HSE06 on the channel's crystal (4 atoms): 11 s on 16 vCPUs (Intel Xeon).", "melt, quench and vibrations of the glass with PET-MAD, 6 runs (118 atoms): 2,426 to 2,753 s each on 4 vCPUs (AMD EPYC).", "r²SCAN relaxation of the glass in the DFT code, 6 runs (118 atoms): 127 to 663 s each on 16 vCPUs (AMD EPYC, Intel Xeon).", "levels of the glass in the DFT code, once with HSE06 and twice with dielectric-dependent PBE0, 6 runs (118 atoms): 351 to 636 s each on 16 vCPUs (AMD EPYC, Intel Xeon).", "melt and quench of the insulator on the channel with PET-MAD, 10 runs (295 atoms): 734 to 1,758 s each on 16 vCPUs (AMD EPYC, Intel Xeon).", "r²SCAN relaxation of the stack in the DFT code, 10 runs (385 atoms): 354 to 720 s each on 16 vCPUs (AMD EPYC, Intel Xeon)."]}